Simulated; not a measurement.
{"formula": "MnVF4", "space_group": "Cmmm", "property": "electronic permittivity and Born charges", "method": {"name": "HSE06 perturbation theory, with the ions held, on the structure from r²SCAN+U (U = 1.7 eV on Mn and 1 eV on V), in its magnetic order", "program": "dft", "known_error": "In our tests of HSE06 on 15 magnetic insulators, beside four in which it gave no value or didn't finish, the electronic permittivity was typically 6% from the measured one, and no crystal's mean error was much over 10%, except in two compounds of Eu, whose values were 20 and 51% too high."}, "notes": ["The indices and the reflectance, at normal incidence, hold well below the gap and above the vibrations, and the polarisability is by Clausius and Mossotti's relation. A single permittivity is a mean over directions, and the single index and the reflectance follow from the mean electronic permittivity. The principal indices are listed lowest first, and the birefringence is their spread.", "Tensors have x along a and y in the plane of a and b, and a Born tensor is that of the atom at its site's listed position, with a row for each direction of the field. An element's sites are numbered in the structure's order.", "The structure's stability wasn't tested in HSE06.", "The remaining notes are on the crystal's structure and ground state.", "In our tests on five chlorides and bromides, the gap in r²SCAN with a U was up to 1.5 eV too narrow. We have tested no fluoride, whose gap may be several eV too narrow.", "r²SCAN+U can choose the wrong magnetic order, or give one to a crystal that really has none."], "values": {"electronic_permittivity": 2.34, "refractive_index": 1.53, "principal_refractive_indices": [1.522, 1.523, 1.541], "birefringence": 0.02, "reflectance_below_the_gap": 0.044, "electronic_polarisability_Å3_per_formula_unit": 5.68, "electronic_permittivity_tensor": [[2.32, 0, 0], [0, 2.32, 0], [0, 0, 2.38]], "born_charges_e": [{"site": "Mn", "mean": 2.4, "tensor": [[2.5, 0, 0], [0, 2.17, 0], [0, 0, 2.52]]}, {"site": "V", "mean": 2.09, "tensor": [[1.74, 0, 0], [0, 2.19, 0], [0, 0, 2.35]]}, {"site": "F1", "mean": -1.1, "tensor": [[-1.46, 0, 0], [0, -0.59, 0], [0, 0, -1.25]]}, {"site": "F2", "mean": -1.15, "tensor": [[-0.66, 0, 0], [0, -1.59, 0], [0, 0, -1.19]]}]}, "structure": {"cell": {"a": 6.849, "b": 6.861, "c": 3.286}, "sites": [["Mn", "2a", 0, 0, 0], ["V", "2c", 0.5, 0, 0.5], ["F", "4g", 0.3085, 0, 0], ["F", "4j", 0, 0.1967, 0.5]], "relaxed_in": "r²SCAN+U (U = 1.7 eV on Mn and 1 eV on V)", "starting_structure": "a calculated one from the Alexandria database"}, "ground_state": {"method": "r²SCAN+U", "program": "dft", "energy_above_hull_meV_per_atom": 3, "magnetic_order": "ferrimagnetic"}, "run_times": {"this_property": ["HSE06 single point (6 atoms, 54 k-points, spin-polarised): 13 s on 16 vCPUs (Intel Xeon).", "HSE06 DFPT permittivity and Born charges with their ground state (6 atoms, 54 k-points, further k-points of its own for the field's response, spin-polarised): 94 s on 16 vCPUs (Intel Xeon).", "Together these used 29 vCPU-minutes."]}}